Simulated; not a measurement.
{"formula": "KScVCl6", "space_group": "P-31c", "property": "magnetocrystalline anisotropy and orbital moments", "method": {"name": "r²SCAN with spin–orbit coupling, in the projected form, by second variation", "program": "dft", "known_error": "On insulators with first-row d³ or high-spin d⁵ ions in our tests, it missed the measured anisotropy by up to 0.35 meV per magnetic atom. On eight of those in the DFT code, second variation missed by up to 0.13 meV, which was half of that crystal's measured value, and gave the wrong sign for one with a tiny anisotropy. r²SCAN has no unique form for spins that can tilt. On 60 random magnets with small cells, in the DFT code but with older PAW data and coarser k-meshes, the spin–orbit part in its multicollinear form, which we trust less, differed from the projected form's by a median of 21%, and had the other sign for 6. In the projected form, second variation came within 10% of self-consistent runs for 56 of the 58 of those that had both."}, "notes": ["These values belong to the calculated collinear order, which may well not be the real one, and another order would have others.", "The anisotropy is for 0 K, and includes the dipolar energy. We haven't tested the orbital moments against measurements.", "The remaining notes are on the crystal's structure and ground state.", "In our tests on five chlorides and bromides, the gap in r²SCAN with a U was up to 1.5 eV too narrow.", "r²SCAN+U+rVV10 can choose the wrong magnetic order, or give one to a crystal that really has none."], "caution": "Some of these results are doubtful; see the notes after them.", "structure": {"cell": {"a": 6.425, "c": 13.624}, "sites": [["K", "2b", 0, 0, 0], ["Sc", "2c", "1/3", "2/3", 0.25], ["V", "2d", "2/3", "1/3", 0.25], ["Cl", "12i", -0.0003, 0.3653, 0.6455]], "relaxed_in": "r²SCAN+U+rVV10 (U = 1 eV on V)", "starting_structure": "a calculated one from the Alexandria database"}, "values": {"anisotropy_constant_MJ_per_m3": 0.0027, "anisotropy_energy_meV_per_magnetic_atom": 0.0041, "easy_axis": "c", "direction_is_clear_of_the_known_error": false, "spin_magnetisation_T": 0.14, "orbital_moments_μB": {"spins along c": {"V": -0.024}, "spins along [1 −1 0]": {"V": -0.023}}}, "ground_state": {"method": "r²SCAN+U+rVV10", "program": "dft", "energy_above_hull_meV_per_atom": 6, "magnetic_order": "ferromagnetic", "kind_of_order_is_decided_in_this_method": false}, "notes_on_the_results": {"notes": ["Spin–orbit coupling is added to the collinear state by second variation. In r²SCAN the spin moments within atomic spheres are V 2.47 μB. This calculation leaves out the U, so its moments and gap differ from the ground state's. Without spin–orbit coupling, and on a rough k-mesh, the gap is about 1.8 eV.", "The easy axis comes out as c. Spins at right angles to it, along [1 −1 0], cost 0.0041 meV per magnetic atom more, so K = 0.0027 MJ/m³. K is less than semilocal functionals usually miss by in an insulator, so which direction is easier isn't settled.", "In meV per magnetic atom, the energy along [1 −1 0] less that along c is made of +0.0070 from spin–orbit coupling in second variation and −0.0028 from the dipolar fields between the atoms (without a sample's shape). Half the change in each element's spin–orbit energy is K +0.0000, Sc −0.0012, V +0.0057, Cl +0.0025. That splits what two elements cause together equally between them, and would add up to the first part if second order were exact.", "Orbital moments are means over a site's atoms, projected on orthogonalised (Löwdin) atomic orbitals, in second variation, and positive where parallel to the atom's spin.", "The anisotropy field 2|K|/M would be 0.048 T and the hardness 0.41, but no field, magnetic hardness or energy product is given as a value, since K's sign isn't settled.", "The dipolar part is summed over the spin density of the run without spin–orbit coupling. It leaves out each atom's field on itself, taking an atom to be all the points that lie nearest to it. With touching spheres as the atoms, it would be −0.0025 meV per magnetic atom, in place of −0.0028.", "In its projected form, r²SCAN sees the spin density only along the direction that is being tested, so a tilt of the spins away from that direction has no exchange field.", "The finest k-mesh has 256 points, with a smearing of 0.05 eV. The directions are compared by their free energies at that smearing. The PAW data and the cutoff, of 429 eV, are the defaults of the DFT code.", "The remaining notes are on the crystal's structure and ground state.", "The magnetic order is undecided, since the lowest states are too close to rank with confidence."]}, "run_times": {"this_property": ["r²SCAN single point (18 atoms, 32 k-points, spin-polarised): 22 s on 4 vCPUs (Intel Xeon).", "NumPy and SciPy, dipolar sum over the spin density: 28 s on 4 vCPUs (Intel Xeon).", "r²SCAN single point with force-theorem magnetic anisotropy, continued from the converged state, 2 runs (18 atoms, 32 k-points, spin-polarised): 70 s and 2.6 min (256-point k-mesh for the non-self-consistent bands) on 4 vCPUs (Intel Xeon).", "Together these used 19 vCPU-minutes."]}}